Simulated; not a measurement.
{"formula": "Ra2MgWO6", "space_group": "Fm-3m", "property": "refractive index and optical absorption", "method": {"name": "r²SCAN by independent particles, moved to HSE06's gap, without excitons, local fields, phonons or spin–orbit coupling", "program": "dft", "known_error": "In our tests on 54 crystals with direct gaps over 1.2 eV, it missed the refractive index measured below the gap by 3% on average, while Abbe numbers were about a quarter too high, and absorption near the edge was often only half the measured."}, "notes": ["If p, d or f levels of W form a band edge, spin–orbit coupling mixes them, which can brighten a weak or forbidden transition, though not one that parity forbids.", "The onsets share the error of HSE06's gap. In our tests on 35 oxides of early transition metals to which it gave over 4 eV, HSE06's gap was always wider than the measured one, mostly an edge of absorption, by 1.0 eV on average.", "The remaining notes are on the crystal's structure and ground state.", "Nearly all the compounds of Ra from which the hull is built are copies of like elements' compounds, so a missing competing phase is likelier than usual.", "In a wide-gap oxide of Ti, V, Nb, Ta, Mo or W, the gap in r²SCAN is typically 0 to 15% below the measured edge of absorption, by our tests."], "structure": {"cell": {"a": 8.242}, "sites": [["Ra", "8c", 0.25, 0.25, 0.25], ["Mg", "4a", 0, 0, 0], ["W", "4b", 0.5, 0.5, 0.5], ["O", "24e", 0.2645, 0, 0]], "relaxed_in": "r²SCAN", "starting_structure": "a guess, made by putting other elements into another crystal's structure, with its cell estimated from like compounds, by learned potentials and a fit to DFT's volumes"}, "values": {"refractive_index_at_long_wavelengths": 2.1, "electronic_permittivity": 4.4, "refractive_index_at_589_nm": 2.15, "abbe_number": 28, "onset_of_direct_absorption_at_1_per_μm_eV": 4.67, "onset_above_band_gap_eV": 0.3, "onset_of_direct_absorption_at_10_per_μm_eV": 4.86, "direct_absorption_at_589_nm_per_μm": 0, "efficiency_of_an_ideal_solar_cell_0.5_μm_thick_by_direct_absorption_percent": 0.0}, "ground_state": {"method": "r²SCAN", "program": "dft", "energy_above_hull_meV_per_atom": 0, "magnetic_order": "none"}, "notes_on_the_results": {"notes": ["Every transition is moved up by 1.01 eV, which makes the least direct gap 4.39 eV, as in HSE06. That is also its band gap, to within 0.02 eV.", "The transition across r²SCAN's least direct gap, at X, is forbidden or nearly so: its Kane energy 2|p|²/m is under 0.01 eV. The first transition at that point whose mean Kane energy is 1 eV or more lies 0.75 eV higher.", "Up to 11 eV, the mean ε₂, smoothed by 0.1 eV, has peaks of 8.7 at 6.0 eV and 4.7 at 9.7 eV.", "Spin–orbit coupling, which is left out, narrows the band gap by 0.08 eV, but hardly changes the least direct one."]}, "run_times": {"this_property": ["HSE06 single point (10 atoms, 4×4×4 k-mesh): 15 s on 16 vCPUs (Intel Xeon).", "r²SCAN single point with independent-particle optics, 2 runs (10 atoms, 5×5×5 k-mesh): 12 s (1 k-point for the optics, 32 empty bands) and 82 s (46 empty bands, k·p interpolation between the k-points) on 4 vCPUs (Intel Xeon).", "Together these used 10 vCPU-minutes."]}}